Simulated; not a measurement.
{"formula": "Bi4Ti3O12", "space_group": "Pc", "property": "point defect", "of": {"defect": "Bi on Ti's site", "site": ["Ti", "2a", 0.8346, 0.252, 0.49]}, "method": {"name": "DD-RSH-CAM supercell at one k-point, with the atoms held where r²SCAN left them after a search in PBEsol, and corrected for its size", "program": "VASP 6.6.1, with our DFT code for the band gap and the permittivities, and pydefect 0.10.1 for the correction", "known_error": "This sort of defect wasn't checked systematically, but donors' levels deeper than 0.1 eV were 0.4 eV from measured ones on average, and anion vacancies' 0.2 eV."}, "notes": ["Only the nearest neighbours are listed, so longer bonds may be left out.", "The remaining notes are on the crystal's structure and ground state.", "With spin–orbit coupling a gap in r²SCAN is usually too narrow, so it needn't be nearer the real one than the gap without."], "caution": "Some of these results are doubtful; see the notes after them.", "values": {"host_band_gap_eV": 4.39, "stable_charges": [1, -1], "transition_levels": [{"charges": "+1/-1", "above_valence_band_eV": 2.1, "below_conduction_band_eV": 2.3}]}, "structure": {"cell": {"a": 16.789, "b": 5.41, "c": 5.464, "beta": 99.33}, "sites": [["Bi", "2a", 0, 0.227, 0], ["Bi", "2a", 0.154, 0.2712, 0.5815], ["Bi", "2a", 0.4459, 0.2464, 0.7437], ["Bi", "2a", 0.7114, 0.25, 0.8803], ["Ti", "2a", 0.3225, 0.2508, 0.2317], ["Ti", "2a", 0.5814, 0.2524, 0.3573], ["Ti", "2a", 0.8346, 0.252, 0.49], ["O", "2a", 0.0782, 0.4896, 0.8176], ["O", "2a", 0.0784, 0.01, 0.3177], ["O", "2a", 0.2183, 0.3041, 0.1861], ["O", "2a", 0.3347, 0.0352, 0.5378], ["O", "2a", 0.3584, 0.4838, 1.0006], ["O", "2a", 0.4656, 0.1856, 0.348], ["O", "2a", 0.5661, 0.4633, 0.6677], ["O", "2a", 0.6004, 0.0267, 0.1244], ["O", "2a", 0.6983, 0.3229, 0.4671], ["O", "2a", 0.8001, 0.0282, 0.2177], ["O", "2a", 0.8276, 0.4515, 0.8026], ["O", "2a", 0.9397, 0.191, 0.5527]], "relaxed_in": "r²SCAN", "starting_structure": "a calculated one from the Materials Project"}, "ground_state": {"method": "r²SCAN", "program": "our DFT code", "energy_above_hull_meV_per_atom": 0, "magnetic_order": "none"}, "notes_on_the_results": {"notes": ["Charges from +1 to −1 were calculated, in a supercell of 152 atoms whose images lie 10.9 Å apart. There, at one mean-value k-point, away from Γ, VASP relaxed 13 defect structures with PBEsol, and then, with r²SCAN, the best at each charge that the defect held. A relaxation stops, often at its first step in the second functional, once it is predicted to gain under 4 meV more in the first or 8 meV in the second, and that gain is counted. One that runs out of steps may have up to 50 meV left. The size correction (after Kumagai and Oba) uses a static permittivity of 51 to 102 by axis. Of three sites it is on the one that is lowest at a charge of +1, by 0.19 and 0.43 eV in PBEsol. Its other charges were started only there, and on another site its levels may differ.", "VASP then ran DD-RSH-CAM on four of the defect's structures and on the perfect cell, with the atoms held. Those are the states that were stable in r²SCAN or might become so, and the hybrid hasn't tested any other charge. The valence-band top is the perfect cell's highest level, moved by r²SCAN's step from its k-point to the true top, and the gap of 4.4 eV is DD-RSH-CAM's by our DFT code. These values leave out spin–orbit coupling, which narrows the ground state's gap by 0.13 eV. DD-RSH-CAM's share of exact exchange falls from 100% at short range to 16% at long range, which is the inverse of the crystal's electronic permittivity, and is half way between at 0.3 Å. Where a band edge is made of d levels whose shell isn't full, DD-RSH-CAM's gap can be far too wide: by 1 to 3 eV in the monoxides from MnO to NiO (Liu et al., 2020, J. Phys.: Condens. Matter 32, 015502). In our tests it is 0.7 eV too wide in TiO₂, whose shell is empty, and in LiCoO₂, whose cobalt has no moment, it is 6.5 eV where HSE06 gives 4.2.", "As the Fermi level rises through the gap, the defect's charge goes from +1 to −1. (+1/−1) lies 2.10 eV above the valence-band top and 2.30 eV below the conduction-band bottom. It takes more than one electron at once (negative U), and there the charge 0 lies 0.15 eV higher.", "Counting from the valence-band top, the study from r²SCAN's energies, in HSE06's gap of 3.8 eV, has (+1/−1) at 1.76 eV. That puts (+1/−1) 2.07 eV below HSE06's conduction-band bottom.", "At a charge of +1, it has 6 O at 2.02 to 2.20 Å, where Ti had 6 O at 1.77 to 2.30 Å. At a charge of −1, it has 6 O at 2.15 to 2.55 Å, where Ti had 6 O at 1.77 to 2.30 Å.", "At a charge of 0, DD-RSH-CAM leaves a force of 0.9 eV/Å, net of any in the perfect cell, on an atom of a localised state that misses being stable by 0.15 eV, so that state might gain up to some tenths of an eV by relaxing.", "The remaining notes are on the crystal's structure and ground state.", "The ground state's band edges weren't searched for again with spin–orbit coupling, so its gap with that may be too wide.", "Without spin–orbit coupling, a wide gap in r²SCAN of an oxide of Bi is typically within about 10% of the measured edge of absorption."]}, "run_times": {"this_property": ["Our DFT code, r²SCAN DFPT permittivity and Born charges with their ground state (38 atoms, 40 k-points, further k-points of its own for the field's response): 57 s on 16 vCPUs (AMD EPYC).", "Our DFT code, RPA@r²SCAN dielectric matrix at one q-point with its ground state (38 atoms, 2 k-points, 2,043 empty bands, 150 eV screening cutoff): 2.6 min on 16 vCPUs (AMD EPYC).", "Our DFT code, DD-RSH-CAM single point (38 atoms, 30 k-points): 5.0 min on 32 vCPUs (AMD EPYC).", "Our DFT code, DD-RSH-CAM's screened stand-in single point with band energies (38 atoms, 30 k-points, bands at 4 k-points): 7.5 min on 32 vCPUs (AMD EPYC).", "Our DFT code, r²SCAN single point (38 atoms, 24 k-points): 41 s on 4 vCPUs (AMD EPYC).", "Our DFT code, HSE06 single point with band energies (38 atoms, 30 k-points, bands at 4 k-points): 5.2 min on 32 vCPUs (AMD EPYC).", "Our DFT code, r²SCAN single point with band energies (38 atoms, 50 k-points, bands at 4 k-points): 23 s on 16 vCPUs (AMD EPYC).", "Our DFT code, r²SCAN DFPT Γ-point phonons, permittivity and Born charges with their ground state (38 atoms, 40 k-points, further k-points of its own for the field's response): 6.8 min on 16 vCPUs (AMD EPYC).", "Our DFT code, r²SCAN DFPT Γ-point phonons with their ground state (38 atoms, 120 k-points): 25 min on 16 vCPUs (AMD EPYC).", "pydefect, finite-size charge corrections, 21 runs: 2 to 6 s each on 4 vCPUs, summing to 69 s.", "Its runs, timed or not, include those on the perfect crystal, and the semilocal search for the defect's structures."]}}